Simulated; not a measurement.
{"formula": "NiIr2Zn5", "space_group": "I4/mmm", "property": "Mössbauer parameters", "of": {"nucleus": "193Ir"}, "method": {"name": "r²SCAN", "program": "dft", "known_error": "These runs use the DFT code's usual PAW data, as the ground state did."}, "notes": ["The hyperfine field rests on the calculated magnetic order, leaves out its orbital and dipolar parts, which can be as large, and isn't given as a value. It has hardly been tested at this nucleus, and may be several times off.", "Spin–orbit coupling is left out, which can move the gradients at and beside Ir. In our tests it moved some heavy elements' by next to nothing, and Bi's in Bi₂Se₃ by over half.", "The gradients are those of the magnetic state, whose order, uneven filling of the orbitals or slight distortion can give a site a gradient or an asymmetry that the structure's symmetry forbids."], "caution": "The crystal's structure or ground state is in some doubt; see the notes after the results.", "values": {"sites": {"Ir": {"isomer_shift_mm_per_s": -0.9, "quadrupole_splitting_mm_per_s": 1.29, "Vzz_1e21_V_per_m2": 8.36, "asymmetry": 0.02, "Vzz_axis": "at right angles to c", "contact_hyperfine_field_T": null}}}, "structure": {"cell": {"a": 5.862, "c": 6.122}, "sites": [["Ni", "2a", 0, 0, 0], ["Ir", "4c", 0, 0.5, 0], ["Zn", "2b", 0, 0, 0.5], ["Zn", "8f", 0.25, 0.25, 0.25]], "relaxed_in": "r²SCAN", "starting_structure": "a calculated one from the Alexandria database"}, "ground_state": {"method": "r²SCAN", "program": "dft", "energy_above_hull_meV_per_atom": 56, "magnetic_order": "ferromagnetic"}, "notes_on_the_results": {"notes": ["The parameters are for atoms at rest. Velocities are for the γ ray of 73 keV. The splitting has the sign of eQVzz, for the ground level's tabulated quadrupole moment Q of +751 mb (Stone, IAEA, INDC(NDS)-0833, 2021).", "At Ir the calculation gives a contact hyperfine field of +10.7 T, counted as positive along the crystal's net spin moment.", "By Löwdin's projections in the DFT code, Ir's d orbitals hold 8.56 electrons, and dxy + dx²−y² − (dxz + dyz)/2 − dz² is −0.09, with z along the axis of Vzz. These counts move charge from anions to cations, so they compare only between sites with like neighbours, and to about 0.03 electron. A positive imbalance makes Vzz more positive, but uneven p orbitals, which aren't counted, often outweigh it.", "The isomer shift is against Ir metal, from the density at the nucleus by a straight line that is fitted to the measured shifts of 7 sites. So few sites make the known error itself unsure, and five of them are complex ions, which we calculated in salts of our own choice.", "The remaining notes are on the crystal's structure and ground state.", "DFT often gives a metal weak moments that the real one lacks, so this one's may not be real."]}, "run_times": {"this_property": ["r²SCAN single point with electric field gradients (8 atoms, 16×16×16 k-mesh, spin-polarised): 63 s on 16 vCPUs (Intel Xeon).", "r²SCAN single point with electric field gradients on a coarser k-mesh as a check (8 atoms, 1,944 k-points, spin-polarised): 2.4 min on 4 vCPUs (Intel Xeon).", "r²SCAN single point (8 atoms, 864 k-points, spin-polarised): 68 s on 4 vCPUs (AMD EPYC).", "Together these used 31 vCPU-minutes."]}}